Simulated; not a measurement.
{"formula": "V0.5Mg0.5B2", "space_group": "P6/mmm", "property": "random alloy", "of": {"alloy": "V1-xMgxB2", "x": 0.5}, "method": {"name": "r²SCAN on a special quasirandom cell of 60 atoms, at 0 K and without the entropy of mixing", "program": "The DFT code, and icet 4.0 for the arrangement", "known_error": "We have no test on such alloys, and in our tests on eight alloys of two metals, the mixing energy missed the measured or fitted one by 17 meV per atom on average, and by 48 in Cu–Au."}, "notes": ["Neither end member was found to have moments, and the cell was calculated without spin.", "The distances are means over each shared site's 12 nearest atoms.", "The formation energy is relative to hcp Mg, bcc V and α-rhombohedral B."], "caution": "Some of these results are doubtful; see the notes after them.", "structure": {"cell": {"a": 3.007, "c": 3.247}, "sites": [[{"V": 0.5, "Mg": 0.5}, "1a", 0, 0, 0], ["B", "2d", "1/3", "2/3", 0.5]], "relaxed_in": "r²SCAN", "starting_structure": "one between the relaxed VB2 and MgB2, both begun in the structure of VB2, which is a measured one from the Crystallography Open Database"}, "values": {"mixing_energy_meV_per_atom": 21.9, "interaction_parameter_eV_per_shared_site": 0.263, "formation_energy_eV_per_atom": -0.456, "density_g_per_cm3": 3.87, "volume_Å3_per_atom": 8.48, "volume_above_vegards_law_percent": -1.8, "mean_nearest_neighbour_distances_Å": {"V–B": 2.35, "Mg–B": 2.4}}, "ground_state": {"method": "r²SCAN", "program": "dft", "energy_above_hull_meV_per_atom": 39}, "notes_on_the_results": {"notes": ["Among measured and predicted phases the hull is of MgV2B6 (R-3m) and MgB2 (P6/mmm), and lies 17 meV per atom below the end members in this structure, from which the mixing energy is taken.", "The mixing energy takes the end members on the cell's own k-points, and would be 21.6 meV per atom with them on their usual meshes. In our tests on small cells of metals, the k-points left errors of up to 4 meV per atom in the mixing energy.", "The structure is the supercell's average, in VB2's symmetry, and the atoms lie up to 0.14 Å from its sites. A learned potential took the relaxation's first steps, and DFT finished it.", "Another structure of this formula, one from OQMD in space group P6/mmm, lies 24 meV per atom below the crystal. That structure has a formation energy of −0.480 eV per atom and 8.7 Å³ per atom, and is listed with 6 atoms in its primitive cell. On its own mesh of k-points, that structure's gap is zero in r²SCAN."]}, "run_times": {"this_property": ["r²SCAN single point, 14 runs: from 3 s (3 atoms, 8×8×8 k-mesh, spin-polarised) to 11 s (3 atoms, 4,320 k-points) on 4 vCPUs, summing to 70 s.", "r²SCAN single point (60 atoms, 6×6×6 k-mesh): 2.4 min on 16 vCPUs (AMD EPYC).", "r²SCAN relaxation, 5 runs (3 atoms): from 5 s (1,584 k-points, 5 steps) to 13 s (22×22×22 k-mesh, 5 steps) on 4 vCPUs, summing to 36 s.", "r²SCAN relaxation, 2 runs: 6 s (3 atoms, 9,196 k-points, 7 steps) and 1.8 min (60 atoms, 100 k-points, 5 steps) on 16 vCPUs (AMD EPYC).", "r²SCAN single point with band energies, 2 runs (3 atoms): 5 s (13×13×13 k-mesh, bands at 632 k-points) and 6 s (1,859 k-points, bands at 500 k-points) on 4 vCPUs (AMD EPYC).", "The learned potential PET-MAD, first guess at the structure, which DFT may not use (3 atoms): 14 s on 4 vCPUs (AMD EPYC).", "The learned potential PET-MAD, relaxations of the shaken end members, with the choice of their supercell (60 atoms): 42 s on 4 vCPUs (AMD EPYC).", "icet and the learned potential PET-MAD, search for a special quasirandom structure, and its relaxation to start DFT from (60 atoms): 34 s on 4 vCPUs (AMD EPYC).", "Together these used 82 vCPU-minutes.", "Its runs, timed or not, include those on its pure end members."]}}